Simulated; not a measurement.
{"formula": "AgCd2GaS4", "space_group": "Pmn2_1", "property": "the band gap as a Kohn–Sham gap plus an explicit derivative discontinuity", "method": {"name": "the GLLB-SC potential, starting from the crystal as relaxed in r²SCAN", "program": "GPAW 26.7.0", "run_in": "GLLB-SC", "in_general": "Kuisma and colleagues' potential (2010) models exact exchange, and jumps when an electron is added. It runs self-consistently on the ground state's structure, in any antiferromagnetic order, without spin–orbit coupling. Against measured gaps (Tran and Blaha's list, 2017), at measured cells, ours err by 0.35 eV without bias for 29 common s–p semiconductors. They average 0.8 eV too high for 19 wide-gap insulators, and 0.9 too low for four copper(I) compounds. GPAW gives the levels and the discontinuity, and our own scripts find the band edges. Any check in JDFTx uses pseudopotentials from an atomic solver of our own, since it can't read GPAW's files."}, "structure": {"cell": {"a": 8.178, "b": 6.926, "c": 6.631}, "sites": [["Ag", "2a", 0, 0.1596, 0], ["Cd", "4b", 0.2472, 0.3239, 0.496], ["Ga", "2a", 0, 0.8228, 0.4998], ["S", "2a", 0, 0.1338, 0.6146], ["S", "2a", 0, 0.8201, 0.1557], ["S", "4b", 0.2324, 0.6749, 0.6125]], "relaxed_in": "r²SCAN", "starting_structure": "a measured one from the Crystallography Open Database"}, "values": {"band_gap_in_GLLB-SC_in_eV": 2.39, "excess_of_the_least_direct_gap_over_the_band_gap_in_GLLB-SC_in_eV": 0}, "notes_on_the_results": {"notes": ["Band gap in GLLB-SC, by GPAW, on the structure that r²SCAN gave: 2.39 eV, direct, at Γ.", "The Kohn–Sham levels lie 1.67 eV apart, and the derivative discontinuity raises the empty ones by 0.72 eV.", "Band gap in r²SCAN itself, by our DFT code in the ground state: 1.59 eV, direct, at Γ."]}, "run_times": {"this_calculation": ["GPAW, GLLB-SC ground state and band-edge search (16 atoms, 36 k-points): 5.4 min on 16 vCPUs (AMD EPYC)."]}}